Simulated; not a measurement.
{"property": "how strain changes a hop's barrier", "host": "bixbyite In2O3", "formula": "In2O3", "defect": "an interstitial B", "symbol": "B_i", "method": "Plane-wave PAW DFT, in a supercell of 160 sites with one k-point away from Γ, Gaussian smearing of 0.01 eV and no symmetry, at 0 K and without vibrations, dispersion or spin–orbit coupling. The starts are the lowest form and the highest saddle of the lowest path for long-range travel that a search with elastic bands had found in r²SCAN, without strain and with an older build. r²SCAN relaxed the atoms to 0.005 eV/Å without strain, and to 0.01 at each strain of the series. The saddle, to twice those forces, came from a minimum-mode search that tested its curvature and order once but not its ends, and was mostly followed by relaxations across that mode and our own Newton steps along it. HSE06 and PBEsol each moved the atoms again, without strain. Each method has its own lattice and elastic constants, and its cutoff's middle is 570 eV in r²SCAN, 510 eV in HSE06 and 510 eV in PBEsol. Each relaxed cell was searched for lower electronic states. A strained one starts from the unstrained structure and magnetic order, so another form may come lower under strain. Dipoles come from the stress less the perfect supercell's, averaged over the defect's own symmetry. Charged formation energies have Kumagai and Oba's correction, with r²SCAN's static permittivity and its slope in the strain. Their dipoles take the band edge's own slope, in place of the program's estimated offset. A barrier is a plain difference of energies.", "known_error": "This kind missed its check against measurements. The main methods missed five measured migration volumes, all small, by 93% of their mean size on average. Only one was in a host with a gap, germanium, where r²SCAN has the right sign but over twice the size. No saddle's anisotropy was checked. A migration volume can depend on the supercell's size, mostly in oxides and Ge. In r²SCAN a larger supercell changed 13 of 77 migration volumes by over 10% and 0.5 Å³, with a median of 19% among those. Ten of them were among the 32 in oxides, and two among the five in Ge.", "definitions": "Strain and stress are positive in tension. The conventional cell's a lies along x and its b in the plane of x and y, and tensors are listed as xx, yy, zz, yz, xz and xy. The elastic dipole is minus the formation energy's slope in the strain, with the atoms' chemical potentials fixed. The relaxation volume is that energy's slope in the pressure, where 1 Å³ is 6.24 meV/GPa. It's the crystal's change of volume at a fixed number of sites. An atom's listed neighbours are only its nearest, and may leave out bonds that are over about a tenth longer. A charged defect's values depend on where its electrons go, and have the Fermi level tied to the valence band's top unless they name the conduction band. Where a strain splits either edge, dipoles and slopes take its mean. The barrier is the saddle's energy over the lowest form's, which needn't lie beside it, and leaves out the defect's formation. The migration dipole is the saddle's less the mean over the lowest form's orientations, and a positive migration volume means that pressure raises the barrier. Under biaxial strain the crystal is a film on the named plane with a free face, and under uniaxial stress a bar along the named direction with free sides, both by linear elasticity. Slopes are for the printed orientation under each equivalent plane or direction. The series takes at each sign the one that lowers the energy most, as if the defect could turn, and does so for the form and the saddle separately, so it gives the easiest copy of this hop, which needn't be enough for long-range travel. The barrier's slopes hold only while a strain splits the lowest form's orientations by less than kT.", "notes": ["Another saddle on the path lay within 0.15 eV of this one, and could become the highest under strain.", "This charge needn't be the stable one at a given Fermi level."], "host_crystal": {"space_group": "Ia-3", "a_b_c_Å": {"r²SCAN": [10.157, 10.157, 10.157], "HSE06": [10.139, 10.139, 10.139], "PBEsol": [10.161, 10.161, 10.161]}, "volume_per_atom_Å3": {"r²SCAN": 13.1, "HSE06": 13.03, "PBEsol": 13.11}, "bulk_modulus_GPa": {"r²SCAN": 169, "HSE06": 171, "PBEsol": 159}, "elastic_constants_in_r²SCAN_GPa": {"C11": 254, "C12": 127, "C44": 65}, "band_gap_eV": {"r²SCAN": 1.67, "HSE06": 2.64, "PBEsol": 1.04}, "gap_under_pressure_meV_per_GPa": {"r²SCAN": 33.7, "HSE06": 37.1, "PBEsol": 33.1}}, "lowest_form": {"charge": 3, "net_spin_μB": 0, "structure_in_r²SCAN": {"point_group_within_0.1_Å": "2", "in_words": "One B lies between the sites, with 4 O at 1.47 to 1.51 Å. The host's other largest moves are O by 0.84 Å and O by 0.84 Å.", "nearest_atoms_Å": ["B 0.00 0.00 0.00", "O -0.81 -0.82 0.91", "O 0.81 -0.82 -0.91", "O 0.93 0.86 0.82", "O -0.93 0.86 -0.82"]}, "Bader_charges_and_volumes_in_r²SCAN": "B +2.41 e and 1.2 Å³; the perfect host's In +1.96 e and 12.3 Å³; the perfect host's O -1.30 e and 13.6 Å³", "elastic_dipole_eV": {"r²SCAN": [18.8, 15.7, 16.0, 0.0, -2.4, 0.0], "HSE06": [18.6, 15.5, 15.9, 0.0, -2.4, 0.0], "PBEsol": [18.1, 15.5, 15.8, 0.0, -2.4, 0.0]}, "relaxation_volume_Å3": {"r²SCAN": 15.9, "HSE06": 15.6, "PBEsol": 16.6}, "relaxation_volume_with_the_Fermi_level_at_the_conduction_band_Å3": {"r²SCAN": 32.2, "HSE06": 33.4, "PBEsol": 32.5}}, "saddle": {"charge": 3, "net_spin_μB": 0, "structure_in_r²SCAN": {"point_group_within_0.1_Å": "1", "in_words": "One B lies between the sites, with 3 O at 1.41 to 1.46 Å. One O lies between the sites, with 1 B at 1.41 Å and 2 In at 2.10 to 2.16 Å. A site of O, which in the perfect crystal has 4 neighbours at a mean 2.19 Å, is empty, with 4 In at 2.31 to 2.40 Å from its middle. The host's other largest moves are O by 0.77 Å, In by 0.65 Å and O by 0.52 Å.", "nearest_atoms_Å": ["O 0.24 0.01 0.28", "B -0.41 -1.08 -0.31", "O -1.80 -1.17 0.10", "O -0.03 -1.19 -1.72", "O 0.04 -2.83 0.24", "In 1.95 -0.09 -0.94", "In -1.26 0.31 1.79", "In -1.28 2.58 -0.96", "In 1.43 2.54 1.36", "In -1.54 -2.99 -1.29"]}, "Bader_charges_and_volumes_in_r²SCAN": "B +2.36 e and 1.4 Å³; O -1.51 e and 13.3 Å³", "elastic_dipole_eV": {"r²SCAN": [18.2, 9.9, 16.6, 5.8, 1.0, 3.1], "HSE06": [18.8, 10.4, 16.9, 5.9, 0.8, 3.2], "PBEsol": [17.4, 9.8, 15.9, 5.5, 1.1, 3.2]}, "relaxation_volume_Å3": {"r²SCAN": 14.1, "HSE06": 14.4, "PBEsol": 14.4}, "relaxation_volume_with_the_Fermi_level_at_the_conduction_band_Å3": {"r²SCAN": 30.3, "HSE06": 32.2, "PBEsol": 30.4}}, "hop": {"largest_moves_between_its_ends": "O by (0.1, -1.0, 0.1) Å, B by (-0.1, 0.8, -0.4) Å and O by (-0.1, 0.8, -0.4) Å", "barrier_eV": {"r²SCAN": 1.78, "HSE06": 1.89, "PBEsol": 1.7}, "migration_dipole_eV": {"r²SCAN": [1.4, -6.9, -0.2, 5.8, 1.0, 3.1], "HSE06": [2.2, -6.2, 0.3, 5.9, 0.8, 3.2], "PBEsol": [1.0, -6.7, -0.6, 5.5, 1.1, 3.2]}, "migration_volume_Å3": {"r²SCAN": -1.8, "HSE06": -1.2, "PBEsol": -2.1}, "slopes_of_the_barrier": {"meV_per_%_of_biaxial_strain": {"(0 0 1)": {"r²SCAN": 53, "HSE06": 43, "PBEsol": 51}, "(0 1 0)": {"r²SCAN": -81, "HSE06": -85, "PBEsol": -71}, "(1 0 0)": {"r²SCAN": 85, "HSE06": 81, "PBEsol": 82}}, "meV_per_%_of_strain_under_uniaxial_stress": {"[1 1 0]": {"r²SCAN": -24, "HSE06": -28, "PBEsol": -25}, "[1 -1 0]": {"r²SCAN": 59, "HSE06": 57, "PBEsol": 59}, "[1 0 -1]": {"r²SCAN": -15, "HSE06": -18, "PBEsol": -9}, "[1 0 1]": {"r²SCAN": -41, "HSE06": -39, "PBEsol": -38}, "[0 1 -1]": {"r²SCAN": 105, "HSE06": 106, "PBEsol": 101}, "[0 1 1]": {"r²SCAN": -48, "HSE06": -51, "PBEsol": -45}}}, "classical_rates_with_an_assumed_prefactor_of_1e13_per_s": {"at_400_°C": {"log10_of_hops_per_s": {"r²SCAN": -0.3, "HSE06": -1.2, "PBEsol": 0.3}, "factor_at_1_GPa_of_pressure": {"r²SCAN": 1.2, "HSE06": 1.1, "PBEsol": 1.3}, "range_of_the_methods_in_decades": 1.4}}}, "agreement_of_the_methods": "Each of the defect's volumes and slopes has 3 methods. Of the 14 that aren't close to zero, they agree on every sign, and their range is a median 6% of the largest size.", "series_in_r²SCAN": {"hydrostatic_pressure": {"volume_change_%": [-1.5, 0.0, 1.5], "pressure_GPa": [2.63, 0.0, -2.44], "lowest_form": {"mean_distance_from_B_to_its_4_nearest_O_Å": [1.487, 1.489, 1.49]}, "saddle": {"mean_distance_from_B_to_its_3_nearest_O_Å": [1.438, 1.438, 1.437]}, "barrier_eV": [1.744, 1.778, 1.8]}, "biaxial_strain_on_(0 0 1)_unless_another_is_named": {"strain_%": [-2.0, -1.0, 0.0, 1.0, 2.0], "stress_GPa": [-5.35, -2.6, 0.0, 2.47, 4.81], "volume_change_per_unit_strain": 1.0, "lowest_form": {"plane": ["(1 0 0)", "(1 0 0)", null, "(0 1 0)", "(0 1 0)"], "mean_distance_from_B_to_its_4_nearest_O_Å": [1.486, 1.488, 1.489, 1.49, 1.491]}, "saddle": {"plane": ["(1 0 0)", "(1 0 0)", null, "(0 1 0)", "(0 1 0)"], "mean_distance_from_B_to_its_3_nearest_O_Å": [1.437, 1.438, 1.438, 1.439, 1.44]}, "barrier_eV": [1.642, 1.722, 1.778, 1.71, 1.624]}, "uniaxial_stress_along_[1 1 0]_unless_another_is_named": {"strain_%": [-1.0, 0.0, 1.0], "stress_GPa": [-1.76, 0.0, 1.7], "volume_change_per_unit_strain": 0.34, "lowest_form": {"direction": ["[1 0 1]", null, "[1 0 -1]"], "mean_distance_from_B_to_its_4_nearest_O_Å": [1.489, 1.489, 1.49]}, "saddle": {"direction": ["[0 1 -1]", null, "[0 1 1]"], "mean_distance_from_B_to_its_3_nearest_O_Å": [1.438, 1.438, 1.438]}, "barrier_eV": [1.697, 1.778, 1.767]}}, "run_times": ["r²SCAN relaxation and search for lower states of the perfect supercell, in the DFT code (160 atoms): 91 s on 16 vCPUs (AMD EPYC).", "r²SCAN relaxation and search for lower states, in the DFT code (161 atoms): 119 s on 16 vCPUs (AMD EPYC).", "r²SCAN relaxations and searches for lower states under strain of the perfect supercell, in the DFT code, 7 runs (160 atoms): 135 to 301 s each on 16 vCPUs (AMD EPYC).", "r²SCAN relaxations and searches for lower states under strain, in the DFT code (161 atoms): 708 s on 16 vCPUs (AMD EPYC).", "r²SCAN saddle search and search for lower states, in the DFT code (161 atoms): 392 s on 16 vCPUs (AMD EPYC).", "r²SCAN saddle searches and searches for lower states under strain, in the DFT code (161 atoms): 823 s on 16 vCPUs (AMD EPYC).", "HSE06 relaxation and search for lower states of the perfect supercell, in the DFT code (160 atoms): 33 s on one H200.", "HSE06 relaxation and search for lower states, in the DFT code (161 atoms): 36 s on one H200.", "HSE06 saddle search and search for lower states, in the DFT code (161 atoms): 40 s on one H200.", "PBEsol relaxation and search for lower states of the perfect supercell, in the DFT code (160 atoms): 94 s on 8 vCPUs (AMD EPYC).", "PBEsol relaxation and search for lower states, in the DFT code (161 atoms): 109 s on 8 vCPUs (AMD EPYC).", "PBEsol saddle search and search for lower states, in the DFT code (161 atoms): 150 s on 8 vCPUs (AMD EPYC)."]}